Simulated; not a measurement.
{"formula": "NaTlCe2Te4", "space_group": "P2/m", "property": "magnetic ground state among collinear orders", "method": {"name": "r²SCAN+rVV10", "program": "dft", "known_error": "On compounds of Ce, Yb and the actinides in our tests, it told rightly whether a magnet has a net moment or is an antiferromagnet in 29 of 41, and gave moments to 30 of 43 that have no magnetic order. Its competing phases and elements may have used any of our builds. Put on one zero, their energies agreed within 0.13 meV per atom in nine of ten, but about one magnetic run in fifty ended in another state."}, "notes": ["The moments are spins alone, and a site's is that within a sphere whose radius is about 0.4 of its atom's shortest bond.", "A label such as Ce1 counts that element's sites, in the structure's order.", "r²SCAN leaves the 4f electron of trivalent Ce at the Fermi level, which can make an insulator a metal. A partly filled 4f shell has several states in r²SCAN, and a calculation can end in one that is up to 0.1 eV per atom above the lowest.", "The ground state leaves out spin–orbit coupling, which may narrow or close its gap.", "The moment on Ce is the spin alone, without the orbital moment, which opposes the spin and is usually larger."], "caution": "Some of these results are doubtful; see the notes after them.", "values": {"magnetic_order": "ferromagnetic", "kind_of_order_is_decided_in_this_method": false, "net_moment_μB_per_formula_unit": 2.0, "magnetisation_T": 0.082, "site_moments_μB": {"Ce1": 1.04, "Ce2": 1.04}, "list_of_orders": [{"order": "spins opposed in none of the Ce1–Ce1 pairs at 4.59 Å, none of the Ce2–Ce2 pairs at 4.59 Å, all of the Ce1–Ce2 pairs at 4.60 Å and all at 8.19 Å", "energy_meV_per_magnetic_atom": -1.4}, {"order": "spins opposed in all of the Ce1–Ce1 pairs at 4.59 Å, none of the Ce2–Ce2 pairs at 4.59 Å, half of the Ce1–Ce2 pairs at 4.60 Å and half at 8.19 Å", "energy_meV_per_magnetic_atom": -1.4}, {"order": "spins opposed in all of the Ce1–Ce1 pairs at 4.59 Å, all of the Ce2–Ce2 pairs at 4.59 Å, half of the Ce1–Ce2 pairs at 4.60 Å and half at 8.19 Å", "energy_meV_per_magnetic_atom": -1.2}, {"order": "parallel spins", "energy_meV_per_magnetic_atom": 0}]}, "structure": {"cell": {"a": 7.966, "b": 4.591, "c": 8.195, "beta": 108.94}, "sites": [["Na", "1a", 0, 0, 0], ["Tl", "1e", 0.5, 0.5, 0], ["Ce", "1f", 0, 0.5, 0.5], ["Ce", "1g", 0.5, 0, 0.5], ["Te", "2m", 0.2408, 0, 0.7294], ["Te", "2n", 0.2525, 0.5, 0.2667]], "relaxed_in": "r²SCAN+rVV10", "starting_structure": "a calculated one from the Alexandria database"}, "ground_state": {"method": "r²SCAN+rVV10", "program": "dft", "energy_above_hull_meV_per_atom": 12}, "notes_on_the_results": {"notes": ["By their coarse meshes of k-points, the list's energies can be several meV off.", "The magnetic order is undecided, since the states that were compared may fill their orbitals differently. The values are for the one that ends lowest.", "This is the lowest state found from nine collinear starts. The list's distances and energies, per Ce, are from rougher runs with fewer k-points, on the structure relaxed from parallel spins. With the two compared states relaxed and with the full k-points, the best other state (spins opposed in all of the Ce1–Ce1 pairs at 4.59 Å, none of Ce2–Ce2 at 4.59 Å, half of Ce1–Ce2 at 4.60 Å and half at 8.19 Å) lies 45 meV per Ce higher. The list leaves out further states, from −1.1 up.", "In our runs on such 4f spins, the parallel order and the best opposed one mostly lie within a few meV, so a difference this large probably comes from another filling of the 4f orbitals. So the order is in doubt.", "Its bands and formation energy have no values with spin–orbit coupling, since the further runs for that didn't find the crystal's gap again, even without the coupling.", "The sizes of their spin moments in μB with the coupling, and in brackets without it, are: Ce 1.04 (1.03), net 0.00 (2.00) per formula unit.", "Beside the open 4f shell of trivalent Ce, the gap in r²SCAN+rVV10 usually opens at the 4f levels, and one of this size was typically a third of HSE06's in our tests."]}}